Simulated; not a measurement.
{"formula": "CsScGeS3", "space_group": "P2_1/m", "property": "lattice thermal conductivity", "of": {"temperature_K": 300}, "method": {"name": "the phonons' Boltzmann equation with three-phonon, four-phonon and isotope scattering, and wave-like tunnelling between branches, on forces from r²SCAN+rVV10", "program": "The DFT code, phono3py 4.13 and FourPhonon 1.3, with our own scripts for the force constants", "known_error": "In our test of r²SCAN near 300 K on 44 crystals that are bonded in three dimensions, it lay typically 13% above single crystals' measured values and 50% above polycrystals', and one in ten was off by a factor of 2."}, "notes": ["The crystal is taken as perfectly ordered, and any mixing of its elements on one kind of site, as in a solid solution, would usually lower the conductivity, and greatly if their masses differ widely.", "The conductivity is a mean over directions, for the perfect lattice as it is at 0 K, whether or not that survives to this temperature.", "The force constants were fitted to the forces in 118 randomly displaced supercells, with Born charges found by perturbation theory with r²SCAN.", "The strongest bonds set the cubic forces' share, which says little of a loosely held atom.", "The carriers' medians are weighted by the heat that each mode carries, and that of the free path needn't be the product of the other two. These medians follow whichever modes still carry the heat, so more scattering can raise them.", "The carriers' speed along a direction is only its part that way, and the figures that name no direction are of the mean.", "Branches are counted from the lowest at each wavevector.", "The phonons' mesh has 833 wavevectors, and a listed mode's share of the heat is that of all its equivalent wavevectors together. The modes nearest Γ also stand for the longer waves that the mesh misses, so their shares, and those of the lowest frequencies, depend on the mesh.", "Tunnelling between branches is in the conductivity, and is left out of the shares of the heat and of the medians.", "An element's sites are numbered in the order in which the structure lists them.", "Wavevectors q are in the reciprocal axes of the conventional cell.", "The remaining notes are on the crystal's structure and ground state.", "The gap in r²SCAN+rVV10 is typically 20 to 30% too narrow, by our tests."], "structure": {"cell": {"a": 8.677, "b": 3.768, "c": 10.745, "beta": 113.79}, "sites": [["Cs", "2e", 0.2236, 0.25, 0.2671], ["Sc", "2e", 0.6257, 0.25, 0.1509], ["Ge", "2e", 0.1343, 0.25, 0.5626], ["S", "2e", 0.1431, 0.25, 0.779], ["S", "2e", 0.5929, 0.25, 0.9059], ["S", "2e", 0.6693, 0.25, 0.408]], "relaxed_in": "r²SCAN+rVV10", "starting_structure": "a calculated one from the Open Quantum Materials Database"}, "values": {"conductivity_W_per_m_K": 1.8, "conductivity_by_axis_W_per_m_K": {"a": 1.1, "b": 3.0, "c": 1.1}, "principal_conductivities_W_per_m_K": [1.0, 1.3, 3.0], "isotopically_pure_conductivity_W_per_m_K": 1.8, "conductivity_in_100_nm_grains_W_per_m_K": 1.4, "conductivity_by_axis_within_one_100_nm_grain_W_per_m_K": {"a": 0.71, "b": 2.6, "c": 0.77}, "frequency_below_which_heat_is_carried_in_100_nm_grains_cm-1": {"50%": 60, "90%": 203}, "percent_of_heat_by_the_lowest_three_branches_in_100_nm_grains": 38, "lattice_thermal_diffusivity_mm2_per_s": 1.2, "isochoric_heat_capacity_MJ_per_m3_K": 1.43, "heat_carriers": {"median_free_path_nm": 11, "median_speed_km_per_s": 2.0, "median_lifetime_ps": 7.2, "percent_of_heat_capacity_that_carries_half_the_heat": 2.2}, "heat_carriers_along_the_best_direction": {"median_speed_km_per_s": 1.6, "median_lifetime_ps": 5.0, "percent_of_heat_capacity_that_carries_half_the_heat": 4.0}, "heat_carriers_along_the_worst_direction": {"median_speed_km_per_s": 1.6, "median_lifetime_ps": 23, "percent_of_heat_capacity_that_carries_half_the_heat": 0.16}, "frequency_below_which_heat_is_carried_cm-1": {"50%": 48, "90%": 181}, "percent_of_heat_by_frequency_cm-1": {"0 to 50": 52, "50 to 100": 25, "100 to 150": 10, "150 to 200": 5, "200 to 250": 3, "250 to 300": 2, "over 300": 3}, "percent_of_heat_by_branch": {"1": 16, "2": 15, "3": 18, "4": 5, "5": 7, "6": 5, "7 to 36": 33}, "modes_that_carry_the_most_heat": [{"branch": 3, "at": "q = (0, 1/17, 0)", "equivalent_wavevectors": 2, "frequency_cm-1": 25, "speed_km_per_s": 4.6, "lifetime_ps": 34, "percent_of_heat": 2.6}, {"branch": 3, "at": "q = (1/7, 0, −1/7)", "equivalent_wavevectors": 2, "frequency_cm-1": 23, "speed_km_per_s": 3.7, "lifetime_ps": 38, "percent_of_heat": 2.0}, {"branch": 1, "at": "q = (1/7, 0, 0)", "equivalent_wavevectors": 2, "frequency_cm-1": 14, "speed_km_per_s": 2.3, "lifetime_ps": 100, "percent_of_heat": 1.9}, {"branch": 3, "at": "q = (0, 0, 1/7)", "equivalent_wavevectors": 2, "frequency_cm-1": 18, "speed_km_per_s": 3.7, "lifetime_ps": 45, "percent_of_heat": 1.9}, {"branch": 1, "at": "q = (0, 0, 1/7)", "equivalent_wavevectors": 2, "frequency_cm-1": 9, "speed_km_per_s": 2.2, "lifetime_ps": 110, "percent_of_heat": 1.7}, {"branch": 2, "at": "q = (0, 0, 1/7)", "equivalent_wavevectors": 2, "frequency_cm-1": 13, "speed_km_per_s": 2.7, "lifetime_ps": 67, "percent_of_heat": 1.5}, {"branch": 2, "at": "q = (0, 1/17, 0)", "equivalent_wavevectors": 2, "frequency_cm-1": 15, "speed_km_per_s": 2.7, "lifetime_ps": 52, "percent_of_heat": 1.4}, {"branch": 3, "at": "q = (1/7, 0, 0)", "equivalent_wavevectors": 2, "frequency_cm-1": 21, "speed_km_per_s": 3.4, "lifetime_ps": 31, "percent_of_heat": 1.3}], "heat_capacity_weighted_anharmonic_linewidth_percent_of_frequency": 2.8, "cubic_forces_at_classical_thermal_displacements_percent_of_harmonic": 20, "four_phonon_percent_of_heat_carrying_phonons_scattering": 8, "tunnelling_percent_of_conductivity": 9}, "ground_state": {"method": "r²SCAN+rVV10", "program": "dft", "energy_above_hull_meV_per_atom": 30, "magnetic_order": "none"}, "notes_on_the_results": {"notes": ["The direction of the lowest principal value lies 29° from a.", "The conductivity would be 9% higher without four-phonon scattering, and 1% lower in the relaxation-time approximation.", "Our own correction for the longest sound waves, which phono3py's mesh samples poorly, gives 10% of the conductivity.", "The grains' walls are taken to scatter every phonon. The conductivity in grains includes 0.16 W/(m K) of tunnelling, which was calculated again with the walls' scattering added to the modes' widths. The values by axis within one grain include tunnelling.", "Tunnelling isn't calculated again for the mean values without four-phonon scattering and with one isotope of each element, but is held at 0.16 W/(m K).", "By the fitted force constants, the lowest optical mode at Γ is 42 cm⁻¹, moving the atoms mostly along b, with 98% of its kinetic energy on Cs; and the lowest mode of the waves that double the cell, at q = (1/2, 0, 1/2), is 25 cm⁻¹, with 33% of its kinetic energy on S (16% on S1 and 11% on S2), 26% on Ge, 25% on Cs and 16% on Sc. Under 40 cm⁻¹ the fit can be off by tens of cm⁻¹, and can hide a weak instability. A mode can be low because its atoms are heavy, so these shares needn't show which atom is held most loosely.", "A separate calculation of its harmonic spectrum, by frozen waves, found no imaginary mode at its own wavevectors."]}, "run_times": {"this_property": ["Drawing of randomly displaced supercells: 1 s on 4 vCPUs (AMD EPYC).", "r²SCAN+rVV10 single point, 122 runs: from 5 s (36 atoms, 2×2×2 k-mesh) to 37 s (60 atoms, 18 k-points) on 16 vCPUs, summing to 22 min.", "r²SCAN DFPT permittivity and Born charges with their ground state (12 atoms, 72 k-points, further k-points of its own for the field's response): 36 s on 16 vCPUs (AMD EPYC).", "phono3py and FourPhonon, phonon Boltzmann transport with three-phonon scattering and randomly sampled four-phonon processes, after a fit of force constants to given forces (12 atoms, 833 three-phonon q-points): 6.0 min on 16 vCPUs (AMD EPYC).", "Together these used 7.5 vCPU-hours."]}}